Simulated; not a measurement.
{"formula": "Ti5FeCo4", "space_group": "P4/mmm", "property": "Bader charges", "method": {"name": "r²SCAN, with Bader's analysis of the density", "program": "our DFT code", "known_error": "In our tests on over 100 crystals, our DFT code's and VASP's mean charges of an element differed by 0.01 e in the median, and by about 0.3 e at most, in perchlorates, where our DFT code's match a calculation with all the electrons."}, "notes": ["A Bader charge is not an oxidation state: in a salt it's usually smaller, and in an alloy it also counts how the atoms share the space.", "Our own script averages the atoms' charges, and gives any maximum of the density on a bond between two like atoms of a non-metal or metalloid to those atoms.", "Electrons between the atoms, as in an electride, count as an atom's unless the density has a maximum there.", "The remaining notes are on the crystal's structure and ground state.", "r²SCAN puts the magnetic metals Cr, Fe and Co too low in energy beside many of their compounds, so one that has been made can seem unstable, most of all where that element is among its competing phases.", "r²SCAN can give a metal moments that are too large, or that the real one lacks, and can choose the wrong order."], "values": {"mean_charges_e": {"Ti": 1.31, "Fe": -1.29, "Co": -1.31}, "mean_basin_volumes_Å3": {"Ti": 9.9, "Fe": 16.6, "Co": 16.8}}, "structure": {"cell": {"a": 2.987, "c": 14.921}, "sites": [["Ti", "1a", 0, 0, 0], ["Ti", "2g", 0, 0, 0.2006], ["Ti", "2g", 0, 0, 0.402], ["Fe", "1d", 0.5, 0.5, 0.5], ["Co", "2h", 0.5, 0.5, 0.0999], ["Co", "2h", 0.5, 0.5, 0.299]], "relaxed_in": "r²SCAN", "starting_structure": "a calculated one from the Alexandria database"}, "ground_state": {"method": "r²SCAN", "program": "our DFT code", "energy_above_hull_meV_per_atom": 3, "magnetic_order": "ferrimagnetic"}, "run_times": {"this_property": ["Our DFT code, r²SCAN single point with Bader charges (10 atoms, 676 k-points, spin-polarised): 1.9 min on 4 vCPUs (AMD EPYC)."]}}